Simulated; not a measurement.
{"material": "amorphous As₈Se₉₂", "nominal_atomic_percent": {"As": 8.0, "Se": 92.0}, "how_its_cells_were_made": "A learned potential (a NEP) cooled 6 melts of about 100 atoms (starting temperature 1200 K) at 0.7 K/ps, under 0.3 GPa, and another, PET-MAD, annealed them. VASP, in r²SCAN+rVV10 without spin, then relaxed each glass's atoms and volume at 0 K. The melts were cooled under a load, which was chosen to bring six trial glasses near their measured densities. So fast a quench leaves more disorder than a real glass has, and the composition may really crystallise or unmix.", "cell": "Number 6 of 6. One cell's values scatter about the glass's.", "atoms_in_the_cell": {"As": 8, "Se": 92}, "structure": {"method": "A learned potential's quench, last relaxed in r²SCAN+rVV10 by our DFT code.", "cubic_cell_side_angstrom": 14.665, "positions_angstrom": {"As": [[7.75, 13.65, 10.82], [1.17, 8.23, 5.64], [11.2, 0.08, 0.32], [1.06, 10.16, 13.08], [5.93, 2.03, 6.68], [3.83, 0.12, 9.22], [1.88, 3.2, 3.98], [2.1, 0.9, 12.53]], "Se": [[2.47, 2.15, 6.12], [9.24, 1.24, 7.91], [13.22, 1.64, 7.55], [3.34, 1.03, 1.73], [13.5, 12.09, 10.59], [5.82, 1.43, 9.06], [13.29, 14.36, 1.42], [9.84, 1.9, 11.69], [2.45, 12.63, 3.78], [8.56, 3.53, 10.65], [5.63, 5.6, 2.35], [6.24, 13.89, 0.49], [7.49, 8.23, 12.17], [2.14, 4.39, 0.56], [4.28, 0.69, 5.54], [5.45, 3.53, 3.62], [6.29, 6.45, 6.5], [2.86, 5.42, 4.15], [3.17, 9.85, 5.6], [1.15, 7.81, 3.24], [14.31, 3.73, 4.73], [3.36, 3.66, 11.79], [1.65, 6.67, 0.11], [14.54, 1.53, 0.48], [9.01, 11.83, 13.97], [0.97, 13.64, 13.46], [7.69, 5.3, 1.35], [9.5, 13.96, 9.19], [2.24, 1.97, 9.21], [6.0, 11.37, 9.29], [3.92, 13.94, 0.26], [7.96, 5.37, 5.29], [2.27, 6.2, 6.33], [10.06, 4.96, 13.68], [2.96, 10.33, 7.85], [10.06, 6.34, 5.79], [10.76, 3.79, 2.79], [8.93, 11.64, 11.63], [11.22, 1.66, 3.67], [13.54, 7.83, 8.25], [13.67, 10.08, 11.71], [13.97, 11.56, 8.29], [0.07, 6.4, 11.26], [11.13, 6.67, 12.5], [8.0, 4.82, 12.58], [1.61, 14.66, 3.0], [11.31, 5.38, 8.83], [5.9, 12.51, 7.24], [5.79, 4.78, 8.12], [11.34, 4.56, 6.58], [4.23, 8.7, 13.36], [0.06, 9.88, 2.77], [8.3, 0.49, 12.68], [9.91, 0.2, 2.42], [4.17, 14.65, 11.62], [11.22, 12.38, 14.57], [12.1, 3.86, 10.38], [12.24, 8.95, 0.55], [14.63, 3.52, 7.06], [11.54, 7.8, 2.47], [14.45, 4.15, 10.69], [0.75, 0.77, 10.55], [9.23, 11.88, 5.59], [2.55, 8.86, 11.71], [10.32, 8.61, 9.77], [9.98, 9.29, 3.38], [1.15, 7.88, 8.54], [2.19, 12.03, 12.19], [7.92, 0.79, 6.02], [13.27, 7.36, 6.04], [5.43, 10.74, 2.13], [12.74, 4.44, 1.67], [3.41, 5.77, 10.73], [7.4, 3.03, 0.64], [8.03, 8.03, 9.89], [7.37, 2.38, 2.92], [6.97, 9.25, 1.19], [6.01, 10.04, 12.58], [10.5, 8.64, 13.66], [14.3, 6.65, 13.6], [13.94, 14.54, 6.23], [10.49, 10.12, 6.45], [5.68, 5.94, 10.18], [6.56, 12.75, 2.53], [0.77, 13.19, 7.47], [7.91, 8.19, 3.07], [6.98, 11.18, 5.67], [4.1, 4.06, 14.0], [1.84, 11.19, 1.99], [4.88, 9.34, 8.77], [10.65, 10.67, 8.76], [12.93, 3.05, 14.44]]}}, "density": {"method": "The volume that VASP's r²SCAN+rVV10 gave after the learned potential's quench.", "known_error": "It was about 4% under the measured density in 32 chalcogenide glasses and films.", "g_per_cm3": 4.14}, "thermal_conductivity": {"method": "Calculated by the harmonic theory of Allen and Feldman, in r²SCAN+rVV10 without spin, by our plane-wave PAW DFT code. That relaxed the cell's atoms again at its volume, to 0.003 eV/Å, and found its force constants by perturbation theory, at 300 eV and Γ. They were interpolated to 4×4×4 wavevectors, with the long-ranged forces of the Born charges. A mode's diffusivity sums its couplings to the others by the heat flux, and we gave that sum's delta function a Gaussian's standard deviation of 0.35 meV, which is four spacings of the lower half of the modes. The modes have Bose–Einstein statistics, and the structure is frozen at every temperature. Anharmonicity, the long free paths of sound waves, any electrons' heat and a film's interfaces are left out.", "known_error": "It usually reads low, and it failed its check on changes. For about 35 chalcogenide glasses and films at room temperature, it gave a median of about 0.75 of the measured value, and 0.6 to 1.15 for eight in ten. Most bulk selenides read about 0.7, as did Ge₂Sb₂Te₅, the best-measured film, while one laboratory's films and two Te-rich glasses mostly read high. It followed the changes among bulk Ge–Ga–Se glasses, but among like tellurides it did worse than assuming none. Other temperatures are unchecked, and many such glasses soften or crystallise below 600 K.", "at_300_k_w_per_m_k": 0.122, "along_x_y_and_z_at_300_k_w_per_m_k": [0.122, 0.127, 0.117], "by_temperature_w_per_m_k": {"100 K": 0.113, "150 K": 0.118, "200 K": 0.12, "250 K": 0.121, "300 K": 0.122, "400 K": 0.123, "500 K": 0.123, "600 K": 0.123}}, "dielectric_response": {"method": "Perturbation theory in r²SCAN+rVV10 by our DFT code, on one shifted k-point, with the ions' part from the harmonic modes at Γ. One soft mode can dominate that part in a cell.", "known_error": "These weren't checked against measurements, and defect levels in a quenched cell's gap can inflate them. In 99 chalcogenide cells the electronic constant was a median 6% above that of a method in VASP, and the static one 9%.", "electronic_dielectric_constant": 7.37, "static_dielectric_constant": 9.24, "mean_born_charges_e": {"As": 1.42, "Se": -0.12}}, "run_times": ["r²SCAN+rVV10 relaxation, perturbation theory with a field and Allen–Feldman sums in our DFT code (100 atoms): 1,416 s on 16 vCPUs (AMD EPYC)."]}